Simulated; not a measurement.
{"formula": "Ti2CoNiRh2Al2", "space_group": "P-4m2", "property": "altermagnetism and spin splitting", "method": {"name": "r²SCAN", "program": "dft", "known_error": "Its classing of a given order agreed with a second analysis for all 137 antiferromagnets in our tests, so it is as sure as the calculated order and structure."}, "notes": ["In the calculated order, spins are opposed in all of the Co–Co pairs at 4.23 Å and in none at 5.98 Å. The real crystal's pattern can be another.", "The remaining notes are on the crystal's structure and ground state.", "r²SCAN puts the magnetic metals Cr, Fe and Co too low in energy beside many of their compounds, so one that has been made can seem unstable, most of all where that element is among its competing phases.", "r²SCAN can give a metal moments that are too large, or that the real one lacks, and can choose the wrong order."], "structure": {"cell": {"a": 4.227, "c": 5.977}, "sites": [["Ti", "2g", 0, 0.5, 0.2488], ["Co", "1a", 0, 0, 0], ["Ni", "1c", 0.5, 0.5, 0.5], ["Rh", "1b", 0.5, 0.5, 0], ["Rh", "1d", 0, 0, 0.5], ["Al", "2g", 0, 0.5, 0.7501]], "relaxed_in": "r²SCAN", "starting_structure": "a calculated one from the Open Quantum Materials Database"}, "values": {"is_altermagnet": false, "largest_spin_moment_within_a_sphere_μB": 1.44}, "ground_state": {"method": "r²SCAN", "program": "dft", "energy_above_hull_meV_per_atom": 18, "magnetic_order": "antiferromagnetic"}, "notes_on_the_results": {"notes": ["It isn't an altermagnet, since a translation takes one spin's atoms to the other's, which makes the two spins' bands the same at every k-point. None of the orders that were searched is one."]}}